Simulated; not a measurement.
{"what": "the Si 2p and O 1s XPS lines at a defect", "defect": "a vacancy of Si", "passivant": "2 H", "place": "3.1 Å into the Si₀.₇₅Ge₀.₂₅ from interface 1, the upper (001) face of Si₀.₇₅Ge₀.₂₅ under SiO₂", "stack": "HfO₂/SiO₂ on Si₀.₇₅Ge₀.₂₅(001)", "series": ["XPS lines: H at one Si vacancy (at Si77, a vacancy of Si) in a stack of HfO₂/SiO₂ on Si₀.₇₅Ge₀.₂₅(001), by the number of passivating atoms"], "model": "The clean cell has 289 atoms and is 10.9 × 10.9 Å in the plane. It repeats 16 Å of Si₀.₇₅Ge₀.₂₅, 6 Å of amorphous SiO₂, 10 Å of amorphous HfO₂ and 6 Å of amorphous SiO₂, with no vacuum. The cell is a periodic stack of 16 Å of Si₀.₇₅Ge₀.₂₅(001), at Si's r²SCAN lattice in the plane, and 10 Å of amorphous HfO₂, of about 9.5 g/cm³, with 6 Å of amorphous SiO₂ between them on each side. The alloy is ordered, and its outermost plane on each face is all Si. The channel's two faces have 24 Si–O and 4 Si–H bonds, and 2 Si–Si between their own atoms. The film has just enough oxygen to close every shell. The learned potentials NEP89 and PET-MAD melted the film and cooled it over about 160 ps, with restraints that kept the faces' chosen bonds, the layers and a small dipole, and kept it from crystallising. It was chosen from several such quenches for a clean gap and a weak field in the channel, in r²SCAN, as HfO₂/SiO₂ on Si(001), whose elements were then changed. r²SCAN made and undid 12 defects in it, to let it settle, and relaxed its atoms and its period. A real interface has many local structures, and this is only one model.", "method": "XPS binding energies by ΔSCF in VASP 6.6.1, with plane waves to 420 eV and PAW potentials, in the screened hybrid HSE06, the meta-GGA r²SCAN and the GGA PBEsol, each self-consistent. A binding energy is the total energy with one core electron taken from one atom, less the ground state's, with the atoms held. The valence electrons relax about the hole. The hole is spherical and has no spin, and the other core electrons are frozen, so there are no multiplets, spin–orbit splittings, satellites or widths. The structures were relaxed beforehand in our DFT code's HSE06. The runs have the one k-point (¼, ¼, ¼). The electron leaves the cell, and the hole's periodic images are removed by this study's own solution of Komsa and Pasquarello's model, with the layers' calculated optical permittivities. That leaves a lone hole at its nearest interface, with the thick layer on each side going on for ever, and with any layer of under 8.5 Å between them as it is. No layer has free carriers. The defect has the lowest form that a search found near its site, from starts that were built by rule or proposed by learned potentials. It's named as it was built, and its bonds show what it became. Only a few of the added and near atoms have a hole. Most near ones were picked for a bond to an added atom or for the largest change of their potential in our DFT code, so they aren't typical. Each charge has the spin that a search for lower electronic states found in our DFT code, and keeps it with the hole. Of the charges that stayed at the defect, those given are up to three that HSE06 has lowest as the Fermi level crosses the gap of Si₀.₇₅Ge₀.₂₅, with the one at its top, and the neutral one of a bare O vacancy. None under −4 was tried, and those over +4 only for some impurities and added protons. The defect's own images are removed by that model too, with static permittivities, and its cell is lined up with the clean stack at the far atoms. The PAW files are Ge_d_GW, H, Hf_sv_GW, O and Si_GW. VASP's warning from BRMIX comes once, as a charged cell's run starts from neutral atoms' densities, and is harmless there. Where mixing didn't settle, a run went on by direct minimisation, and any error from FEXCP is that first try's.", "known_errors": "Against measurements, this study's HSE06 values (r²SCAN's at metals) were off on average by 0.32 eV (28.4%) in 55 shifts of atoms at interfaces or defects (with the right sign in 50 of the 51 of 0.3 eV or more), 0.33 eV (12.1%) in 16 shifts between layers (with the right sign in 16 of the 16 of 0.3 eV or more) and 0.42 eV (42% of a typical shift of 1 eV) in 38 lines counted from another element's or from a metal's Fermi level. Our marks are 25% with nine right signs in ten for each of the first two groups, and 0.5 eV for the third. By those, the first misses. Without GeO₂'s values, whose miss led us to change Ge's PAW file, the first group was 0.29 eV (26.6%) off, and the first misses. 49 more measured values have no calculated one. A measured peak's assignment to a bonding is itself often inferred, and some were measured on another shell, as Ga's and Ge's 3d. Of the shifts in the first two groups, Si's 36 were 0.20 eV (10.8%) off; O's 12 were 0.50 eV (32.1%) off. As a test of the frozen core, HSE06's shifts between gas molecules were set against all-electron ΔSCF in PySCF: Si 2p was, on average over 5 shifts, 0.26 eV (12%) too large; O 1s was, on average over 15 shifts, 0.02 eV (1%) off. In r²SCAN, a cell of twice the area moved six shifts in three clean stacks by up to 0.04 eV (4% of a shift of 1 eV), and a 4 × 4 mesh of k-points by up to 0.01. A shift between two layers includes this model's interface dipole. Its error can only be judged from the band offsets, which have the functional's own error too. In our DFT code's HSE06 its barrier for holes from amorphous HfO₂ into amorphous SiO₂, as a mean over its interfaces, is 0.54 eV (53%) under the median of 2 laboratories' measurements. Over this study's defects the size checks average 0.02, 0.03 and 0.07 eV at charges 0, ±1 and ±2 (about 9, 3 and 6% of the initial-state changes), though far-reaching forms have none. At ±3 and ±4, where few have one, the correction for the defect's images averages 0.4 eV (25%). No higher charge has one, so those are the least sure. ", "notes": ["An unpaired electron splits the lines of the atoms that it lies on, and the values are of the mean.", "A hole and its periodic images can pull an empty level under the filled ones, and the lowest state then has electrons in that level, which sudden photoemission need not put there. Where that happened or was likely, or the run didn't settle, the value is instead that of the state which direct minimisation reaches from the ground state's orbitals, with no empty bands, of which VASP warns. That is so in r²SCAN and PBEsol for O212 in the clean stack, O247 in the clean stack and O142 in the clean stack."], "conventions": "A shift is positive where the binding energy is higher, and counts from a layer's mean line in the clean stack: Si 2p from that of the Si₀.₇₅Ge₀.₂₅ and O 1s from that of the amorphous SiO₂ between interfaces 1 and 2. A mean line is that of the layer's regular inner atoms, with their mean initial state and the mean screening of up to three of them. A shift's initial-state part is that of the core's Kohn–Sham level in the ground state, and its final-state part is the rest, which comes from how the hole is screened. Each binding energy is calculated as a difference from the same line in a gas, and put on an absolute scale by the measured Si 2p at 107.3 eV in SiH₄ (as given in Ozaki, arXiv:1607.05544, 2016) and O 1s at 539.9 eV in H₂O (as given in Huang, J. Chem. Theory Comput., 20, 7990, 2024). A shift uses no measured value. The valence edge of Si₀.₇₅Ge₀.₂₅ is its bulk's, at the layer's middle in the clean stack, in each functional's own bands, and a crystal's includes spin–orbit coupling. Its distance from this cell's last filled level is our DFT code's, with r²SCAN's for PBEsol. A measurement from the Fermi level is higher by that level's height over the edge. An IAO charge is an atom's charge in our DFT code's intrinsic atomic orbitals, in HSE06, without the hole. Atoms keep their numbers in the clean stack. A depth counts from the plane that divides two layers, which an interface's own atoms can lie on either side of. Interface 1 is the upper (001) face of Si₀.₇₅Ge₀.₂₅ under SiO₂. Interface 2 is the first interface of SiO₂ with HfO₂. Interface 3 is the second interface of SiO₂ with HfO₂. Interface 4 is the lower (001) face of Si₀.₇₅Ge₀.₂₅ under SiO₂. Added atoms follow the last. A change is an atom's binding energy with the defect, less its own in the clean stack. Places in Å count from the defect's centre, with z across the layers.", "mean_lines_of_the_clean_stack": [{"line": "Si 2p", "layer": "Si₀.₇₅Ge₀.₂₅", "inner_atoms": 48, "of_which_a_hole_counts_in_the_mean": 1, "shift_eV": "the zero", "Si 2p binding energy from the valence edge of Si₀.₇₅Ge₀.₂₅, eV": {"HSE06": 99.41, "r²SCAN": 99.54, "PBEsol": 99.83}, "standard_deviation_of_their_initial_state_shifts_in_PBEsol_eV": 0.08, "slope_of_the_layer's_initial_state_shifts_along_z_in_PBEsol_eV_per_nm": 0.04, "part of the line that is screening by the other layers, in the continuum model, eV": 0.02}, {"line": "Si 2p", "layer": "amorphous SiO₂ between interfaces 1 and 2", "inner_atoms": 9, "of_which_a_hole_counts_in_the_mean": 3, "shift_eV": {"HSE06": 3.74, "r²SCAN": 3.82, "PBEsol": 3.44}, "Si 2p binding energy from the valence edge of Si₀.₇₅Ge₀.₂₅, eV": {"HSE06": 103.14, "r²SCAN": 103.36, "PBEsol": 103.27}, "standard_deviation_of_their_initial_state_shifts_in_PBEsol_eV": 0.21, "slope_of_the_layer's_initial_state_shifts_along_z_in_PBEsol_eV_per_nm": -0.34, "part of the line that is screening by the other layers, in the continuum model, eV": -0.55}, {"line": "O 1s", "layer": "amorphous SiO₂ between interfaces 1 and 2", "inner_atoms": 14, "of_which_a_hole_counts_in_the_mean": 3, "shift_eV": "the zero", "O 1s binding energy from the valence edge of Si₀.₇₅Ge₀.₂₅, eV": {"HSE06": 532.23, "r²SCAN": 532.53, "PBEsol": 532.67}, "standard_deviation_of_their_initial_state_shifts_in_PBEsol_eV": 0.16, "slope_of_the_layer's_initial_state_shifts_along_z_in_PBEsol_eV_per_nm": -0.34, "part of the line that is screening by the other layers, in the continuum model, eV": -0.55}, {"line": "O 1s", "layer": "amorphous HfO₂", "inner_atoms": 27, "of_which_a_hole_counts_in_the_mean": 3, "shift_eV": {"HSE06": -1.34, "r²SCAN": -1.39, "PBEsol": -1.31}, "O 1s binding energy from the valence edge of Si₀.₇₅Ge₀.₂₅, eV": {"HSE06": 530.89, "r²SCAN": 531.14, "PBEsol": 531.36}, "standard_deviation_of_their_initial_state_shifts_in_PBEsol_eV": 0.23, "slope_of_the_layer's_initial_state_shifts_along_z_in_PBEsol_eV_per_nm": 0.02, "part of the line that is screening by the other layers, in the continuum model, eV": 0.01}, {"line": "Si 2p", "layer": "amorphous SiO₂ between interfaces 3 and 4", "inner_atoms": 8, "of_which_a_hole_counts_in_the_mean": 3, "shift_eV": {"HSE06": 3.93, "r²SCAN": 4.02, "PBEsol": 3.61}, "Si 2p binding energy from the valence edge of Si₀.₇₅Ge₀.₂₅, eV": {"HSE06": 103.34, "r²SCAN": 103.55, "PBEsol": 103.44}, "standard_deviation_of_their_initial_state_shifts_in_PBEsol_eV": 0.53, "slope_of_the_layer's_initial_state_shifts_along_z_in_PBEsol_eV_per_nm": -0.11, "part of the line that is screening by the other layers, in the continuum model, eV": -0.56}, {"line": "O 1s", "layer": "amorphous SiO₂ between interfaces 3 and 4", "inner_atoms": 16, "of_which_a_hole_counts_in_the_mean": 3, "shift_eV": {"HSE06": 0.05, "r²SCAN": 0.04, "PBEsol": 0.03}, "O 1s binding energy from the valence edge of Si₀.₇₅Ge₀.₂₅, eV": {"HSE06": 532.28, "r²SCAN": 532.57, "PBEsol": 532.7}, "standard_deviation_of_their_initial_state_shifts_in_PBEsol_eV": 0.33, "slope_of_the_layer's_initial_state_shifts_along_z_in_PBEsol_eV_per_nm": -0.11, "part of the line that is screening by the other layers, in the continuum model, eV": -0.55}], "the_same_atoms_in_the_clean_stack": [{"atom": "Si82", "place": "1.8 Å into the Si₀.₇₅Ge₀.₂₅ from interface 1", "bonds_angstrom": {"Si90": 2.327, "Si77": 2.36, "Si93": 2.362, "Ge74": 2.391}, "iao_charge": -0.07, "Si 2p shift, eV": {"HSE06": -0.09, "r²SCAN": -0.09, "PBEsol": -0.09}, "parts_of_PBEsol's_shift_eV": {"initial_state": -0.18, "final_state": 0.09}}, {"atom": "Si85", "place": "1.7 Å into the Si₀.₇₅Ge₀.₂₅ from interface 1", "bonds_angstrom": {"Si77": 2.361, "Si94": 2.367, "Si95": 2.388, "Ge80": 2.419}, "iao_charge": -0.16, "Si 2p shift, eV": {"HSE06": -0.05, "r²SCAN": -0.06, "PBEsol": -0.06}, "parts_of_PBEsol's_shift_eV": {"initial_state": -0.16, "final_state": 0.1}}, {"atom": "O105", "place": "0.8 Å into the amorphous SiO₂ from interface 1", "bonds_angstrom": {"Si251": 1.616, "Si94": 1.634}, "bond_angles_degrees": [132], "O 1s shift, eV": {"HSE06": -0.62, "r²SCAN": -0.63, "PBEsol": -0.61}, "parts_of_PBEsol's_shift_eV": {"initial_state": -0.12, "final_state": -0.49}}], "with_the_defect": [{"charge": "0", "net_spin_moment_mu_B": 0, "Fermi levels at which our DFT code's HSE06 has it lowest of the charges that stayed at the defect, in eV over the valence edge of Si₀.₇₅Ge₀.₂₅ where that layer comes nearest, in a gap of 0.91 eV": [0.0], "place": "2.5 Å into the Si₀.₇₅Ge₀.₂₅ from interface 1", "new_bonds_angstrom": {"Si82–H290": 1.48, "Si85–H291": 1.48}, "atoms_with_a_hole": [{"atom": "Si82", "which": "bonded to the added H", "place": "1.6 Å into the Si₀.₇₅Ge₀.₂₅ from interface 1", "bonds_angstrom": {"H290": 1.479, "Si90": 2.324, "Si93": 2.33, "Ge74": 2.383}, "iao_charge": 0.04, "Si 2p shift, eV": {"HSE06": -0.14, "r²SCAN": -0.15, "PBEsol": -0.19}, "parts_of_PBEsol's_shift_eV": {"initial_state": -0.43, "final_state": 0.24}, "change_eV": {"HSE06": -0.05, "r²SCAN": -0.06, "PBEsol": -0.1}, "parts_of_PBEsol's_change_eV": {"initial_state": -0.25, "final_state": 0.15}}, {"atom": "Si85", "which": "bonded to the added H", "place": "1.5 Å into the Si₀.₇₅Ge₀.₂₅ from interface 1", "bonds_angstrom": {"H291": 1.478, "Si94": 2.346, "Si95": 2.354, "Ge80": 2.392}, "iao_charge": -0.07, "Si 2p shift, eV": {"HSE06": -0.19, "r²SCAN": -0.2, "PBEsol": -0.24}, "parts_of_PBEsol's_shift_eV": {"initial_state": -0.51, "final_state": 0.27}, "change_eV": {"HSE06": -0.13, "r²SCAN": -0.14, "PBEsol": -0.18}, "parts_of_PBEsol's_change_eV": {"initial_state": -0.35, "final_state": 0.17}}, {"atom": "O105", "which": "4.2 Å from the defect's centre", "place": "0.9 Å into the amorphous SiO₂ from interface 1", "bonds_angstrom": {"Si251": 1.616, "Si94": 1.635}, "bond_angles_degrees": [132], "O 1s shift, eV": {"HSE06": -0.62, "r²SCAN": -0.64, "PBEsol": -0.62}, "parts_of_PBEsol's_shift_eV": {"initial_state": -0.13, "final_state": -0.49}, "change_eV": {"HSE06": 0.0, "r²SCAN": -0.01, "PBEsol": -0.02}, "parts_of_PBEsol's_change_eV": {"initial_state": -0.01, "final_state": -0.01}}], "near_atoms_angstrom": {"H291": [0.49, 0.7, 0.21], "H290": [-0.4, -0.77, 0.38], "Si85": [1.39, 1.59, 0.97], "Si82": [-1.53, -1.53, 0.94], "Si69": [1.01, -1.09, -2.04], "Si66": [-1.24, 1.24, -2.11], "Si78": [2.4, -2.51, -0.57], "Si94": [3.07, 0.35, 2.04], "Si90": [-3.16, -0.19, 1.93], "Si76": [-2.61, 2.71, -0.7], "Si95": [0.13, 3.18, 2.17], "Ge74": [-2.76, -2.57, -0.81], "Ge80": [2.63, 2.85, -0.65], "Si93": [-3.34, 2.19], "O105": [2.5, -0.44, 3.36], "Ge62": [2.58, 0.07, -3.41], "Ge87": [1.26, -3.99, 1.0], "Si61": [-0.09, -2.62, -3.44], "Si63": [-0.09, 2.8, -3.43], "Si58": [-2.79, 0.1, -3.48], "H104": [-0.51, -3.0, 3.62]}, "PBEsol's initial-state changes of the near atoms' lines, with no hole, eV": {"Si85 2p": -0.35, "Si82 2p": -0.25, "Si69 2p": 0.26, "Si66 2p": 0.11, "Si78 2p": 0.28, "Si94 2p": -0.06, "Si90 2p": -0.01, "Si76 2p": 0.22, "Si95 2p": -0.11, "Ge74 2p": -0.03, "Ge80 2p": -0.05, "Si93 2p": -0.14, "O105 1s": -0.01, "Ge62 2p": -0.05, "Ge87 2p": -0.01, "Si61 2p": -0.09, "Si63 2p": -0.08, "Si58 2p": -0.1}}, {"charge": "−1", "net_spin_moment_mu_B": 1, "hirshfeld_spins_in_dft's_HSE06": {"Si66": 0.22, "Si69": 0.28}, "place": "2.5 Å into the Si₀.₇₅Ge₀.₂₅ from interface 1", "new_bonds_angstrom": {"Si82–H290": 1.48, "Si85–H291": 1.48}, "atoms_with_a_hole": [{"atom": "Si82", "which": "bonded to the added H", "place": "1.6 Å into the Si₀.₇₅Ge₀.₂₅ from interface 1", "bonds_angstrom": {"H290": 1.477, "Si90": 2.318, "Si93": 2.331, "Ge74": 2.382}, "iao_charge": 0.04, "Si 2p shift, eV": {"HSE06": -0.43, "r²SCAN": -0.4, "PBEsol": -0.39}, "parts_of_PBEsol's_shift_eV": {"initial_state": -0.65, "final_state": 0.26}, "change_eV": {"HSE06": -0.34, "r²SCAN": -0.31, "PBEsol": -0.3}, "parts_of_PBEsol's_change_eV": {"initial_state": -0.47, "final_state": 0.17}}, {"atom": "Si85", "which": "bonded to the added H", "place": "1.6 Å into the Si₀.₇₅Ge₀.₂₅ from interface 1", "bonds_angstrom": {"H291": 1.477, "Si94": 2.345, "Si95": 2.353, "Ge80": 2.391}, "iao_charge": -0.06, "Si 2p shift, eV": {"HSE06": -0.45, "r²SCAN": -0.43, "PBEsol": -0.41}, "parts_of_PBEsol's_shift_eV": {"initial_state": -0.7, "final_state": 0.29}, "change_eV": {"HSE06": -0.4, "r²SCAN": -0.36, "PBEsol": -0.35}, "parts_of_PBEsol's_change_eV": {"initial_state": -0.54, "final_state": 0.19}}, {"atom": "O105", "which": "4.2 Å from the defect's centre", "place": "0.8 Å into the amorphous SiO₂ from interface 1", "bonds_angstrom": {"Si251": 1.607, "Si94": 1.644}, "bond_angles_degrees": [132], "O 1s shift, eV": {"PBEsol": -0.7}, "parts_of_PBEsol's_shift_eV": {"initial_state": -0.22, "final_state": -0.48}, "change_eV": {"HSE06": -0.13, "r²SCAN": -0.13, "PBEsol": -0.09}, "parts_of_PBEsol's_change_eV": {"initial_state": -0.1, "final_state": 0.01}}], "near_atoms_angstrom": {"H291": [0.49, 0.69, 0.19], "H290": [-0.39, 0.36], "Si85": [1.38, 1.57, 0.97], "Si82": [-1.52, -1.51, 0.95], "Si69": [1.08, -1.18, -1.91], "Si66": [-1.29, 1.29, -1.97], "Si78": [2.48, -2.59, -0.56], "Si94": [3.06, 0.33, 2.05], "Si90": [-3.14, -0.19, 1.94], "Si95": [0.13, 3.16, 2.18], "Ge74": [-2.75, -2.57, -0.79], "Si76": [-2.67, 2.77, -0.7], "Ge80": [2.62, 2.84, -0.63], "Si93": [-0.73, -3.32, 2.19], "O105": [2.49, -0.45, 3.38], "Ge62": [2.58, 0.01, -3.35], "Si61": [-0.03, -2.63, -3.39], "Ge87": [1.28, -4.01, 1.02], "Si63": [-0.14, 2.78, -3.37], "Si58": [-2.78, 0.14, -3.42], "H104": [-0.48, -2.97, 3.62]}, "PBEsol's initial-state changes of the near atoms' lines, with no hole, eV": {"Si85 2p": -0.54, "Si82 2p": -0.47, "Si69 2p": -0.51, "Si66 2p": -0.66, "Si78 2p": -0.13, "Si94 2p": -0.19, "Si90 2p": -0.17, "Si95 2p": -0.24, "Ge74 2p": -0.19, "Si76 2p": -0.19, "Ge80 2p": -0.21, "Si93 2p": -0.33, "O105 1s": -0.1, "Ge62 2p": -0.32, "Si61 2p": -0.36, "Ge87 2p": -0.19, "Si63 2p": -0.34, "Si58 2p": -0.36}}], "agreement_of_the_functionals_on_the_changes": {"margin": 0.1, "all methods": {"on_each_atom's_sign": {"agree": 3, "disagree": 0, "too_close_to_tell": 3}, "on_each_pair's_order": {"agree": 9, "disagree": 0, "too_close_to_tell": 6}}, "r²SCAN against HSE06": {"on_each_atom's_sign": {"agree": 4, "disagree": 0, "too_close_to_tell": 2}, "on_each_pair's_order": {"agree": 10, "disagree": 0, "too_close_to_tell": 5}, "mean_difference": 0.00667, "mean_absolute_difference_as_percent_of_the_mean_size": 9.5, "mean_absolute_difference_in_changes_between_atoms_as_percent_of_their_mean_size": 13.2}, "PBEsol against HSE06": {"on_each_atom's_sign": {"agree": 3, "disagree": 0, "too_close_to_tell": 3}, "on_each_pair's_order": {"agree": 9, "disagree": 0, "too_close_to_tell": 6}, "mean_difference": 0.00167, "mean_absolute_difference_as_percent_of_the_mean_size": 23.8, "mean_absolute_difference_in_changes_between_atoms_as_percent_of_their_mean_size": 28.9}}, "median minutes for one hole on 32 CPUs, with each functional starting from the last one's orbitals": {"PBEsol": 15.3, "r²SCAN": 11.8, "HSE06": 76.4}, "run_times": ["single points of the ground state in VASP, in PBEsol, then r²SCAN, then HSE06, 3 runs (289 to 290 atoms): 5,301 to 14,445 s each on 32 vCPUs (AMD EPYC, Intel Xeon).", "single points with a core hole in VASP, in PBEsol, then r²SCAN, then HSE06, 25 runs (289 to 290 atoms): 3,664 to 16,985 s each on 32 vCPUs (AMD EPYC, Intel Xeon).", "single points with a core hole and no empty bands in VASP, from PBEsol's ground state, in PBEsol, then r²SCAN, 3 runs (289 atoms): 1,570 to 3,064 s each on 32 vCPUs (AMD EPYC, Intel Xeon)."]}